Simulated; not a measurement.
{"formula": "Lu", "space_group": "P6_3/mmc", "property": "sound speeds, the Debye temperature, and rough estimates of the thermal conductivity", "method": {"name": "Christoffel's equation for sound, starting from the crystal as relaxed in r²SCAN+rVV10", "program": "dft", "run_in": "r²SCAN+rVV10", "by_quantity": ["Debye temperature, longitudinal speed of sound, transverse speed of sound: r²SCAN+rVV10, from the elastic constants"], "in_general": "The elastic constants, from strained cells in the ground state's own method, give the speeds and the Debye temperature. Cahill's model gives the conductivity of a glass, and Slack's formula a rough one for the crystal, with no scattering calculated and the anharmonicity guessed from Poisson's ratio. In our test on 51 measured crystals, with r²SCAN's elastic constants, Slack's was typically off by a factor of 2.6, either way. The ground state's own program gives the stresses. Our own scripts fit the elastic constants to them, and apply the published formulas."}, "values": {"longitudinal_sound_speed_of_a_polycrystal_in_km/s": 3.13, "shear_sound_speed_of_a_polycrystal_in_km/s": 1.92, "Debye_mean_of_the_sound_speeds_in_km/s": 2.12, "highest_sound_speed_in_any_direction_in_km/s": 3.2, "lowest_sound_speed_in_any_direction_in_km/s": 1.83, "acoustic_impedance_of_a_polycrystal_in_MRayl": 31.6, "Debye_temperature_from_the_elastic_constants_in_K": 206, "least_lattice_thermal_conductivity_at_300_K_by_Cahill's_model_in_W/(m_K)": 0.4, "lattice_thermal_conductivity_at_300_K_by_Slack's_formula_in_W/(m_K)": null}, "structure": {"cell": {"a": 3.456, "c": 5.568}, "sites": [["Lu", "2c", "1/3", "2/3", 0.25]], "relaxed_in": "r²SCAN+rVV10", "starting_structure": "a measured one from the Crystallography Open Database"}, "notes_on_the_results": {"notes": ["Sound, from the elastic constants by the DFT code's r²SCAN+rVV10: in a polycrystal 3.13 km/s lengthwise and 1.92 in shear, from a bulk modulus of 49.4 GPa, a shear modulus of 37.2 GPa and a density of 10.09 g/cm³. Its acoustic impedance is 31.6 MRayl.", "The three waves' speeds in km/s are 3.18, 1.92 and 1.83 along a; 3.20, 1.92 and 1.92 along c. Over all directions they range from 1.83 to 3.20.", "Debye temperature: 206 K, from a mean speed of 2.12 km/s, which is over the single crystal's directions and weights the slowest waves most.", "Cahill's model gives 0.40 W/(m K) at 300 K for the conductivity that its lattice would have as a glass, which is roughly the least that it could have.", "In r²SCAN+rVV10 it is a metal, whose electrons carry and scatter heat, so Slack's estimate is left out."]}, "run_times": {"this_calculation": ["r²SCAN+rVV10 relaxation in a fixed cell for the elastic constants, 5 runs (2 atoms, 8,640 k-points, spin-polarised): from 44 s (1 step) to 3.8 min (3 steps) on 16 vCPUs, summing to 11 min."]}}